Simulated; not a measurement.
{"formula": "MgHgSn2P4", "space_group": "I-4", "property": "spin–orbit splittings at the band edges", "method": {"name": "r²SCAN with spin–orbit coupling", "program": "dft", "known_error": "In our tests on 11 semiconductors with no atom heavier than tellurium, r²SCAN's split-off energies were typically 5% under the measured ones (in Carrier and Wei, arXiv:cond-mat/0403409), while its gaps are usually too narrow, and its spin splittings have had only one test against measurement (Sakano et al., arXiv:1205.3005)."}, "notes": ["The bands, and so the gap, were made self-consistent with spin–orbit coupling, with no atom moved.", "The remaining notes are on the crystal's structure and ground state.", "Without spin–orbit coupling, a narrow gap in r²SCAN+rVV10 of a compound of Sb, Te, Hg or Tl can be too wide as well as too narrow."], "structure": {"cell": {"a": 5.889, "c": 11.505}, "sites": [["Mg", "2a", 0, 0, 0], ["Hg", "2c", 0, 0.5, 0.25], ["Sn", "2b", 0, 0, 0.5], ["Sn", "2d", 0, 0.5, 0.75], ["P", "8g", 0.2457, 0.2527, 0.6237]], "relaxed_in": "r²SCAN+rVV10", "starting_structure": "a calculated one from the Open Quantum Materials Database"}, "values": {"r²SCAN_gap_without_the_coupling_eV": 1.0, "r²SCAN_gap_with_the_coupling_eV": 0.98, "valence_top_at": "Γ", "conduction_bottom_at": "Γ", "valence_split_off_energy_eV": 0.1, "valence_spin_splitting_meV": 0, "valence_spin_splitting_coefficient_α_eV_Å": "under 0.05", "conduction_spin_splitting_meV": 0, "conduction_spin_splitting_coefficient_α_eV_Å": 0.13}, "ground_state": {"method": "r²SCAN+rVV10", "program": "dft", "energy_above_hull_meV_per_atom": 43, "magnetic_order": "none"}, "notes_on_the_results": {"notes": ["Without the coupling, the valence edge at Γ has three levels within 28 meV. With it, the second pair of levels there lies 23 meV lower than the first, and the third 116 meV lower. That fits one threefold level which the crystal field has split, with a split-off energy of 102 meV, though the levels' orbitals weren't examined.", "Without the coupling, the conduction edge isn't a threefold level that lies clear of the other bands, so it gets no split-off energy.", "Spins at the valence edge: the band's two branches lie within 1 meV of each other. Near Γ they have no splitting that is linear in k, or one with a coefficient under 0.05 eV Å.", "Spins at the conduction edge: the band's two branches lie within 1 meV of each other. Near Γ they part by 2αk, with a linear coefficient α of 0.13 eV Å across [0 0 1] and next to nothing along it. The spins turn the opposite way to k as k goes round the point, in Dresselhaus's pattern. Their component along any one axis makes up at most 50% of their squared length, with each direction of k weighted by its splitting squared. By the same measure, Rashba's pattern makes up 0%."]}, "run_times": {"this_property": ["r²SCAN single point, 2 runs (8 atoms): 6 s (4×4×4 k-mesh) and 10 s (200 k-points) on 4 vCPUs (AMD EPYC).", "r²SCAN single point with band energies, 2 runs (8 atoms, 4×4×4 k-mesh): 6 s (bands at 18 k-points) and 11 s (bands at 62 k-points) on 4 vCPUs (AMD EPYC).", "r²SCAN+SOC single point with band energies (8 atoms, 4×4×4 k-mesh, with a search for the band edges over many further k-points): 14 s on 16 vCPUs (AMD EPYC).", "Together these used 5.9 vCPU-minutes."]}}